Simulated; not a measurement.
{"formula": "BSe2", "space_group": "P2_1/c", "property": "band gap", "method": {"name": "HSE06, without phonons or spin–orbit coupling, but for the values that name the coupling", "program": "dft", "known_error": "In our tests on 150 semiconductors to which it gave 1 to 4 eV, HSE06 missed the measured gap by 0.3 eV on average, and was up to about 1 eV too narrow in ionic ones."}, "notes": ["HSE06's band edges were sought on its k-mesh, at points where the ground state's bands lie at or near their edges, and where its own levels pointed to a narrower gap. So a place that symmetry doesn't fix is usually taken from those bands, and is only rough.", "Coordinates of k are in the reciprocal axes of the conventional cell."], "values": {"band_gap_eV": 2.61, "gap_type": "indirect", "valence_top_at": "Γ", "conduction_bottom_at": "zone-boundary point k = (0.5, 0, 0)", "least_direct_gap_eV": 2.67, "least_direct_gap_at": "near k = (0.27, 0, −0.05)", "band_gap_with_spin_orbit_eV": 2.61}, "structure": {"cell": {"a": 7.234, "b": 11.209, "c": 8.024, "beta": 118.05}, "sites": [["B", "4e", 0.0156, 0.1319, 0.251], ["B", "4e", 0.1819, 0.6343, 0.767], ["Se", "4e", 0.0778, 0.1981, 0.7592], ["Se", "4e", 0.2487, 0.5763, 0.2766], ["Se", "4e", 0.251, 0.0348, 0.2758], ["Se", "4e", 0.4047, 0.7371, 0.7879]], "relaxed_in": "r²SCAN+rVV10", "starting_structure": "a calculated one from the Materials Project"}, "ground_state": {"method": "r²SCAN+rVV10", "program": "dft", "energy_above_hull_meV_per_atom": 0, "band_gap_eV": 1.94, "magnetic_order": "none"}, "notes_on_the_results": {"notes": ["Spin–orbit coupling doesn't change the gap in r²SCAN on this structure, and so is taken not to change HSE06's."]}, "run_times": {"this_property": ["HSE06 single point with band energies (24 atoms, 18 k-points, bands at 7 k-points): 47 s on 32 vCPUs (AMD EPYC).", "r²SCAN single point (24 atoms, 18 k-points): 18 s on 4 vCPUs (AMD EPYC).", "r²SCAN single point (24 atoms, 90 k-points): 17 s on 16 vCPUs (AMD EPYC).", "r²SCAN single point with band energies, 3 runs (24 atoms, 18 k-points): from 9 s (bands at 23 k-points) to 20 s (bands at 69 k-points) on 16 vCPUs (AMD EPYC), summing to 38 s.", "r²SCAN+SOC single point with band energies (24 atoms, 18 k-points, with a search for the band edges over many further k-points): 27 s on 16 vCPUs (AMD EPYC).", "Together these used 48 vCPU-minutes.", "Of these, the runs added for a study of the band edges with spin–orbit coupling (methods run: r²SCAN, r²SCAN+SOC) used 23 vCPU-minutes.", "A calculation may also rest on runs that weren't added for it."]}}